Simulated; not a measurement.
{"material": "amorphous SiO₂/largely crystalline HfO₂ with an oxide layer of 75% In and 25% Lu", "family": "dipole layers between amorphous silica and largely crystalline hafnia", "design": {"dopant": "In", "codopant": "Lu", "share": 25}, "added_cations_1e14_per_cm2": {"In": 5.44, "Lu": 1.81}, "method": "Learned potentials made this structure. NEP89 quenched the two films, and PET-MAD relaxed them, and then, with every mass set to 25 u, melted the middle of the stack at 5000 K, held it at 3200 K for 4.5 ps, cooled it to 1400 K in 9 ps and then to 100 K, and relaxed it. r²SCAN at 500 eV (PAW, Γ point, dipole correction) then relaxed it for up to 12 steps, towards 0.12 eV/Å. Atoms tagged 0 stayed where the potentials put them, and those tagged 2 moved as one body. The undoped stacks' and crystalline oxides' values were calculated beforehand in the DFT code, with the same PAW files. A threshold shift is the vacuum step of a blank, which is the same stack with a layer of HfO₂, less this stack's.", "check_against_measurements": "This method missed its check: for six elements, differences between mean shifts were 0.32 V off, where 0.25 was allowed and predicting no change gives 0.44. That supports a large change's direction, and not its size. The other quantities are unchecked. No measured shift was compared for In. No measured shift was compared for Lu.", "limits": "There is no silicon channel, gate metal or fixed charge, and the layer was put at the interface by hand. The potentials have no explicit long-range electrostatics. PET-MAD's energies favour large dipoles more than r²SCAN's do, so it probably exaggerates differences between layers. The slab's free faces can set its gap. The melt's height is fixed by an assumed volume for each oxide, which the added thickness mostly repeats.", "note": "This is one small glass. Its step scatters from glass to glass by 0.6 to 1.2 V, depending on the layer, so only the mean of many is a prediction. A state's shares are as the DFT code divides it among the atoms, and another division would give other shares.", "zero_of_the_shifts": "The blank only adds HfO₂ to HfO₂, which should shift nothing, yet its vacuum step lies 0.26 ± 0.05 V from that of the stack with no layer, for an unknown cause. So the zero of these shifts is unsure by about that much, and those from the blank were mostly more negative than the measured ones. This layer's mean shift is negative from the blank and positive from the stack with no layer, so the calculation doesn't show which way it moves a threshold.", "threshold_shift_of_all_cells_V": {"mean": -0.205, "standard_error": 0.072, "cells": 127, "mean_from_the_stack_with_no_layer": 0.057}, "r2SCAN": {"vacuum_step_hafnia_less_silica_eV": -1.409, "slab_gap_eV": 3.125, "highest_filled_state_shares": {"Si": 0.0, "O": 0.93, "Hf": 0.02, "In": 0.04, "Lu": 0.01}, "lowest_empty_state_shares": {"Si": 0.02, "O": 0.57, "Hf": 0.07, "In": 0.32, "Lu": 0.02}, "threshold_shift_V": -0.1, "largest_force_left_eV_per_angstrom": 0.383, "dopants": {"In": {"effective_coordination_number": 4.42, "oxygen_bond_angstrom": 2.126, "share_of_its_oxygens_on_Si": 0.41, "share_of_its_oxygens_on_Hf": 0.59}, "Lu": {"effective_coordination_number": 4.75, "oxygen_bond_angstrom": 2.21, "share_of_its_oxygens_on_Si": 0.6, "share_of_its_oxygens_on_Hf": 0.6}}, "Si_O_Si_bridges": 41, "oxygens_on_one_Si": 14, "O_O_bonds": 0}, "structure_from_the_learned_potentials": {"cell_angstrom": [10.5, 10.5, 29.0], "elements": "Si O O O O O O Si O Si O O Si O Si Si O O O O O O O Si O Si Si Si O Si O O Si O Si O O O Si Si O O O O O O Si Si O O O O O O Si Si O O O O O Si Si O O O O Si O Si O Si O Hf Hf O Hf Hf Hf O O Hf Hf O O Hf Hf O Hf O O O O O O O Hf O Hf Hf O O O Hf O O O O O O Hf O O Hf O O O Hf O O O Hf O O O Hf O Hf O O O O O O O Hf Hf O Hf Hf O O O O O O O In O O O Lu In In Lu O In O O In O O O In", "tags": "00010101010100010110011010101001110000010110100111100011001011001011111012222121222122121121212221111221221122111111122222211221112121211221211111111111111111111111", "positions_angstrom": [[4.192, 7.309, 6.21], [10.113, 2.678, 6.886], [5.676, 0.878, 5.088], [4.598, 3.504, 15.386], [7.445, 2.252, 6.593], [5.536, 10.003, 12.562], [2.158, 2.069, 6.364], [6.264, 9.32, 11.251], [2.629, 6.923, 5.982], [1.817, 1.918, 12.545], [1.363, 6.406, 8.31], [4.522, 4.775, 12.095], [7.486, 5.762, 8.544], [6.693, 7.176, 8.431], [5.198, 10.013, 5.907], [8.41, 0.288, 9.733], [8.448, 8.192, 6.343], [7.75, 5.146, 10.021], [7.233, 3.642, 15.916], [10.499, 6.681, 5.942], [5.989, 3.708, 5.22], [2.432, 5.411, 10.564], [0.81, 6.716, 13.299], [3.377, 1.341, 7.16], [9.258, 1.677, 15.614], [1.363, 6.176, 6.682], [8.926, 0.323, 14.782], [5.959, 2.256, 5.97], [7.238, 8.194, 11.838], [1.162, 3.162, 7.046], [6.44, 9.789, 6.928], [0.707, 7.376, 10.648], [1.122, 6.011, 9.843], [9.712, 0.16, 10.7], [8.837, 1.728, 7.19], [5.156, 6.067, 5.85], [8.263, 9.516, 8.746], [6.666, 4.734, 7.59], [5.213, 7.354, 9.048], [10.478, 7.28, 12.083], [4.788, 8.552, 5.304], [6.341, 9.452, 18.02], [4.825, 5.943, 9.746], [4.737, 2.256, 7.07], [7.054, 0.131, 10.619], [1.644, 3.34, 8.601], [6.424, 5.077, 5.996], [6.01, 0.249, 13.925], [3.276, 2.184, 13.257], [3.92, 3.359, 9.885], [0.947, 2.859, 13.593], [8.926, 6.031, 7.861], [8.643, 1.626, 8.798], [3.774, 10.405, 6.576], [5.772, 3.454, 16.591], [9.07, 4.912, 10.984], [4.245, 7.67, 7.807], [7.83, 5.786, 5.495], [5.266, 8.597, 10.14], [1.404, 4.589, 6.359], [9.127, 6.318, 11.932], [10.18, 10.397, 12.21], [8.938, 6.659, 6.35], [8.978, 0.225, 6.578], [1.182, 0.401, 12.557], [2.813, 1.052, 8.657], [10.39, 4.988, 10.048], [2.591, 2.451, 9.565], [1.841, 2.229, 10.965], [3.952, 4.853, 10.594], [9.073, 3.627, 11.898], [8.029, 9.513, 7.136], [4.491, 9.544, 20.216], [9.478, 1.524, 23.486], [4.23, 9.357, 22.385], [0.731, 7.918, 23.909], [5.978, 1.522, 23.486], [0.498, 1.01, 16.842], [9.478, 6.773, 23.485], [0.6, 9.755, 20.198], [2.48, 8.24, 22.092], [7.727, 9.36, 22.388], [2.479, 6.77, 23.482], [4.298, 7.996, 16.647], [0.725, 5.477, 23.851], [0.729, 4.106, 22.383], [0.42, 8.439, 18.51], [7.724, 5.48, 23.858], [3.269, 9.764, 16.136], [9.667, 10.243, 18.051], [7.73, 2.672, 23.912], [0.462, 7.11, 16.903], [5.979, 2.992, 22.096], [9.47, 4.843, 17.847], [7.73, 7.921, 23.912], [4.228, 7.918, 23.911], [7.727, 4.11, 22.386], [5.581, 2.082, 17.394], [6.131, 8.284, 19.604], [5.526, 0.843, 18.89], [7.844, 9.248, 20.298], [2.479, 2.99, 22.091], [4.226, 2.669, 23.91], [2.51, 2.995, 15.025], [7.724, 0.23, 23.86], [9.467, 0.27, 21.901], [4.103, 4.256, 20.24], [1.562, 9.814, 17.417], [0.731, 2.668, 23.91], [2.474, 0.266, 21.9], [2.4, 3.163, 19.597], [3.902, 0.002, 17.887], [2.17, 4.821, 18.39], [2.628, 10.337, 19.472], [2.354, 5.095, 15.397], [0.609, 4.002, 20.299], [7.415, 10.119, 14.721], [0.729, 9.356, 22.384], [9.477, 8.244, 22.097], [5.974, 0.269, 21.9], [0.725, 0.227, 23.853], [4.228, 4.107, 22.383], [2.475, 5.516, 21.899], [4.76, 6.79, 19.717], [2.333, 8.212, 19.114], [5.979, 6.77, 23.485], [5.973, 5.519, 21.899], [5.959, 5.139, 19.609], [0.06, 6.853, 19.676], [9.853, 4.997, 15.205], [4.229, 0.227, 23.856], [10.088, 9.878, 15.373], [5.98, 8.243, 22.097], [4.971, 10.283, 15.088], [9.466, 5.52, 21.899], [9.492, 5.215, 19.793], [8.983, 0.282, 19.822], [9.478, 2.994, 22.097], [2.479, 1.52, 23.483], [0.75, 5.048, 16.749], [4.228, 5.476, 23.855], [7.288, 6.656, 19.155], [7.427, 1.352, 19.456], [3.813, 1.64, 19.789], [10.049, 8.805, 12.609], [7.711, 4.282, 20.266], [9.178, 0.731, 13.209], [2.723, 6.35, 19.835], [7.218, 4.72, 13.557], [1.022, 3.037, 16.491], [6.42, 1.777, 13.699], [0.245, 7.895, 14.929], [3.572, 6.752, 15.086], [6.24, 8.489, 16.013], [9.062, 3.39, 13.984], [2.272, 8.417, 14.973], [5.49, 3.541, 13.361], [7.942, 7.317, 15.486], [1.39, 1.583, 18.759], [7.08, 6.71, 13.189], [5.425, 7.186, 14.352], [2.225, 1.045, 15.643], [5.684, 4.691, 17.667], [8.094, 5.45, 16.333]]}, "structure_after_r2SCAN": {"cell_angstrom": [10.5, 10.5, 29.0], "elements": "Si O O O O O O Si O Si O O Si O Si Si O O O O O O O Si O Si Si Si O Si O O Si O Si O O O Si Si O O O O O O Si Si O O O O O O Si Si O O O O O Si Si O O O O Si O Si O Si O Hf Hf O Hf Hf Hf O O Hf Hf O O Hf Hf O Hf O O O O O O O Hf O Hf Hf O O O Hf O O O O O O Hf O O Hf O O O Hf O O O Hf O O O Hf O Hf O O O O O O O Hf Hf O Hf Hf O O O O O O O In O O O Lu In In Lu O In O O In O O O In", "tags": "00010101010100010110011010101001110000010110100111100011001011001011111012222121222122121121212221111221221122111111122222211221112121211221211111111111111111111111", "positions_angstrom": [[4.192, 7.309, 6.21], [10.113, 2.678, 6.886], [5.676, 0.878, 5.088], [3.944, 3.585, 15.423], [7.445, 2.252, 6.593], [5.165, 9.987, 12.403], [2.158, 2.069, 6.364], [6.117, 9.304, 11.257], [2.629, 6.923, 5.982], [1.52, 2.011, 12.508], [1.363, 6.406, 8.31], [4.585, 4.908, 12.063], [7.486, 5.762, 8.544], [6.693, 7.176, 8.431], [5.198, 10.013, 5.907], [8.367, 0.282, 9.735], [8.448, 8.192, 6.343], [7.717, 5.215, 10.03], [6.497, 3.473, 16.113], [10.499, 6.681, 5.942], [5.989, 3.708, 5.22], [2.411, 5.382, 10.569], [0.861, 6.738, 13.289], [3.377, 1.341, 7.16], [8.671, 1.686, 15.33], [1.363, 6.176, 6.682], [8.308, 0.261, 14.62], [5.959, 2.256, 5.97], [6.939, 8.103, 11.975], [1.162, 3.162, 7.046], [6.44, 9.789, 6.928], [0.753, 7.362, 10.616], [1.107, 5.971, 9.828], [9.685, 0.142, 10.666], [8.837, 1.728, 7.19], [5.156, 6.067, 5.85], [8.263, 9.516, 8.746], [6.666, 4.734, 7.59], [5.213, 7.354, 9.048], [10.519, 7.266, 12.037], [4.788, 8.552, 5.304], [5.515, 9.368, 17.856], [4.803, 5.924, 9.701], [4.737, 2.256, 7.07], [7.034, 0.049, 10.657], [1.644, 3.34, 8.601], [6.424, 5.077, 5.996], [5.426, 0.242, 13.82], [2.891, 2.388, 13.314], [3.877, 3.325, 9.974], [0.541, 2.992, 13.431], [8.926, 6.031, 7.861], [8.643, 1.626, 8.798], [3.774, 10.405, 6.576], [5.007, 3.599, 16.712], [9.023, 4.966, 10.982], [4.245, 7.67, 7.807], [7.83, 5.786, 5.495], [5.193, 8.605, 10.088], [1.404, 4.589, 6.359], [9.188, 6.318, 11.931], [9.982, 10.354, 12.214], [8.938, 6.659, 6.35], [8.978, 0.225, 6.578], [0.899, 0.505, 12.652], [2.813, 1.052, 8.657], [10.376, 4.947, 10.071], [2.555, 2.429, 9.578], [1.71, 2.18, 10.92], [3.941, 4.861, 10.578], [8.798, 3.681, 11.877], [8.029, 9.513, 7.136], [3.643, 9.615, 20.09], [8.561, 1.621, 23.35], [3.314, 9.454, 22.249], [-0.185, 8.015, 23.773], [5.062, 1.619, 23.35], [-0.238, 1.116, 16.73], [8.561, 6.87, 23.349], [-0.285, 9.893, 20.065], [1.563, 8.338, 21.956], [6.811, 9.457, 22.252], [1.563, 6.867, 23.346], [3.413, 8.046, 16.4], [-0.191, 5.575, 23.716], [-0.188, 4.204, 22.247], [-0.434, 8.583, 18.346], [6.807, 5.577, 23.722], [2.535, 9.863, 16.034], [8.869, 10.402, 17.918], [6.813, 2.769, 23.776], [-0.244, 7.222, 16.807], [5.063, 3.09, 21.961], [8.668, 4.98, 17.697], [6.814, 8.019, 23.777], [3.312, 8.016, 23.775], [6.811, 4.207, 22.25], [4.526, 2.465, 17.739], [5.294, 8.335, 19.474], [4.605, 0.959, 19.013], [6.949, 9.373, 20.171], [1.562, 3.087, 21.955], [3.31, 2.766, 23.775], [1.897, 3.143, 15.047], [6.808, 0.328, 23.725], [8.55, 0.368, 21.765], [3.241, 4.332, 20.125], [0.821, 9.952, 17.356], [-0.185, 2.766, 23.774], [1.558, 0.363, 21.764], [1.477, 3.264, 19.576], [3.148, 0.133, 17.811], [1.37, 4.91, 18.333], [1.761, 10.43, 19.34], [1.666, 5.174, 15.434], [-0.295, 4.15, 20.178], [6.786, 10.135, 14.623], [-0.187, 9.454, 22.248], [8.561, 8.342, 21.961], [5.058, 0.367, 21.765], [-0.191, 0.325, 23.717], [3.312, 4.205, 22.248], [1.559, 5.613, 21.763], [3.927, 6.855, 19.528], [1.444, 8.3, 19.044], [5.063, 6.868, 23.349], [5.056, 5.616, 21.763], [5.082, 5.174, 19.518], [-0.942, 7.068, 19.507], [9.278, 5.323, 15.037], [3.313, 0.325, 23.72], [9.338, 9.773, 15.356], [5.063, 8.34, 21.961], [4.282, 10.289, 14.895], [8.55, 5.617, 21.764], [8.409, 5.492, 19.619], [8.121, 0.382, 19.689], [8.562, 3.092, 21.961], [1.562, 1.618, 23.348], [0.032, 5.169, 16.746], [3.312, 5.574, 23.719], [6.564, 6.683, 19.325], [6.562, 1.43, 19.334], [2.88, 1.693, 19.844], [9.974, 8.746, 12.538], [6.795, 4.269, 20.143], [8.752, 0.501, 13.062], [1.899, 6.453, 19.723], [6.79, 4.751, 13.817], [0.179, 3.172, 16.299], [5.857, 1.752, 13.57], [-0.6, 7.776, 14.801], [2.574, 6.957, 14.682], [5.393, 8.42, 15.878], [8.848, 3.499, 13.921], [1.339, 8.675, 14.934], [5.008, 3.541, 13.542], [7.102, 7.299, 15.343], [0.562, 1.729, 18.609], [6.253, 6.624, 13.147], [4.554, 7.186, 14.147], [1.532, 1.2, 15.606], [4.991, 5.029, 17.517], [7.329, 5.356, 16.011]]}, "run_times": ["melt and quench of 2 cells with the learned potential PET-MAD, 64 runs (164 atoms): 2,206 to 5,253 s each on 4 vCPUs (AMD EPYC, Intel Xeon).", "r²SCAN relaxation, 128 runs (164 atoms): 121 to 874 s each on 16 vCPUs (AMD EPYC, Intel Xeon).", "HSE06 single point, 4 runs (164 atoms): 380 to 559 s each on 16 vCPUs (AMD EPYC)."]}